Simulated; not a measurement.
{"material": "amorphous Si₄₀H₃₀N₃₀ at 2.287 g/cm³", "family": "covalent amorphous films", "design": {"base": "Si", "second": "H", "second_percent": 30, "third": "N", "third_percent": 30, "fourth": null, "fourth_percent": 0, "packing": 91}, "nominal_atomic_percent": {"H": 30.0, "N": 30.0, "Si": 40.0}, "method": "One cell of this glass, which learned potentials quenched from the melt and DFT then relaxed. One cell's values scatter about the glass's. Springs hindered gas molecules from forming while it was hot, and where there is Si they also hinder any O from bonding to C or H. The density is an input. So fast a quench leaves far more dangling bonds than a real film has, and the composition may really crystallise or unmix. VASP then calculated the cells in r²SCAN+rVV10 at one k-point, without spin. A cell counts as relaxed if no force is over 0.15 eV/Å. A learned potential proposes how the ions follow a strain or a field, and directions in which it slides are pinned. That can leave one cell's modulus a fifth too high. The moduli are Voigt's averages, an upper bound. Neighbours are counted within 0.4 Å of the sum of their covalent radii but not across four-membered rings, and their means are over the atoms other than hydrogen. The mean bond length averages each kind of bond's median, and leaves out bonds to hydrogen. The formation energy is from the elements' crystals and molecules, whose runs had their own cutoff and k-meshes, with no correction. The electrons' responses are plain r²SCAN's. The spectrum is of independent electrons on a finer mesh, with the empty bands raised by HSE06's shift. The index is at 633 nm, from ε∞ in a finite field, with that spectrum's dispersion. A defect's absorption can pull a cell's index below √ε∞.", "check_against_measurements": {"summary": "Against measurements on deposited films, at their measured densities, this method's mean error, and its root-mean-square error in a change, were: Young's modulus 15% high and 31% (9 cases, and 4 with no value); index 31% high and 76% (10 cases, and 7 with no value); dielectric constant κ 4% low and 23% (13 cases, and 1 with no value). Over amorphous materials of all sorts, they were 1% high and 2% for 50 bond lengths, and 1% high and 13% for 53 coordination numbers. The index did no better than predicting no change. No formation energy or thermal conductivity was compared.", "properties": {"Young's modulus": {"bar": "missed, with an error in a change of 31%, against a bar of 22% and 143% for predicting no change", "least_change_taken_as_resolved": "37%"}, "dielectric constant κ": {"bar": "missed, with an error in a change of 23%, against a bar of 15% and 40% for predicting no change", "least_change_taken_as_resolved": "27%"}, "mean bond length": {"bar": "missed, with an error in a change of 2.7% among films, against a bar of 2% and 22% for predicting no change", "least_change_taken_as_resolved": "4%"}, "mean coordination number": {"bar": "missed, with an error in a change of 13% (15% among films), against a bar of 10% and 69% for predicting no change", "least_change_taken_as_resolved": "17%"}}, "failed": {"refractive index": "an error in a change of 76%, against a bar of 3.5% and 18% for predicting no change"}}, "atoms_in_the_cell": {"H": 38, "N": 38, "Si": 50}, "density_g_per_cm3": 2.287, "youngs_modulus_gpa": 117.388, "mean_coordination": 3.568, "mean_bond_length_angstrom": 1.868, "formation_energy_ev_per_atom": -0.527, "pressure_gpa": 0.974, "bulk_modulus_gpa": 78.133, "shear_modulus_gpa": 46.97, "failures": [], "structure_from_the_learned_potential": {"cubic_cell_side_angstrom": 11.276, "positions_angstrom": {"H": [[8.405, 1.391, 4.631], [2.793, 3.295, 2.483], [4.003, 8.838, 10.425], [6.24, 3.373, 4.87], [3.847, 2.976, 4.942], [0.405, 2.959, 5.038], [1.795, 7.387, 5.582], [3.034, 10.344, 0.052], [4.316, 6.821, 6.23], [9.942, 9.356, 7.768], [9.632, 3.672, 0.813], [2.586, 0.46, 1.916], [9.2, 7.527, 6.535], [3.39, 0.845, 3.946], [0.018, 5.173, 4.975], [1.95, 1.209, 11.068], [11.239, 3.603, 10.32], [6.823, 6.3, 3.251], [11.206, 0.625, 9.873], [8.551, 3.88, 4.749], [10.995, 8.57, 5.167], [0.887, 0.523, 3.572], [2.587, 10.723, 5.914], [9.508, 2.314, 6.545], [5.771, 6.599, 4.415], [7.236, 7.001, 5.462], [2.773, 9.158, 1.676], [3.538, 5.217, 7.869], [10.043, 7.945, 0.701], [7.694, 4.758, 6.436], [0.814, 2.086, 1.765], [0.635, 4.728, 2.406], [5.051, 3.627, 6.944], [10.627, 10.268, 3.279], [10.001, 3.033, 3.052], [7.05, 2.082, 6.972], [0.554, 10.691, 5.377], [5.868, 9.043, 9.111]], "N": [[6.847, 0.566, 9.046], [2.645, 0.012, 8.887], [8.311, 9.515, 9.685], [4.395, 6.206, 10.284], [3.049, 2.818, 8.733], [5.858, 0.657, 4.651], [10.974, 5.99, 5.498], [1.234, 4.321, 7.132], [3.738, 3.666, 0.042], [10.037, 9.984, 2.497], [6.938, 1.996, 0.097], [10.325, 5.421, 8.308], [4.927, 4.81, 2.145], [4.458, 1.148, 10.526], [1.848, 5.225, 9.834], [10.124, 2.924, 7.078], [2.566, 6.019, 1.2], [3.298, 6.16, 3.869], [7.773, 4.664, 7.442], [7.356, 0.528, 2.371], [1.227, 7.073, 7.801], [4.832, 7.679, 2.075], [7.191, 6.257, 2.278], [5.783, 3.075, 9.165], [4.945, 10.48, 2.501], [7.44, 3.487, 2.358], [6.667, 7.59, 11.105], [4.653, 1.031, 7.241], [8.033, 10.06, 4.472], [7.377, 8.995, 2.082], [8.704, 3.448, 9.615], [6.311, 10.432, 0.051], [5.058, 2.021, 2.218], [6.721, 4.784, 11.199], [3.202, 8.909, 4.14], [9.286, 7.489, 3.58], [1.445, 1.467, 6.89], [0.845, 7.218, 3.219]], "Si": [[6.547, 4.748, 1.617], [9.498, 10.872, 7.237], [4.968, 3.773, 5.49], [9.469, 6.443, 9.43], [9.267, 4.052, 8.062], [0.272, 5.792, 7.134], [4.577, 5.972, 5.036], [2.248, 7.457, 4.202], [6.771, 9.108, 10.278], [10.219, 6.473, 0.513], [6.762, 2.022, 1.783], [9.774, 8.708, 9.286], [10.912, 10.509, 1.067], [7.379, 6.133, 8.352], [2.418, 4.394, 8.367], [3.932, 9.115, 2.581], [5.37, 11.097, 6.115], [6.069, 1.75, 8.016], [6.09, 0.679, 10.584], [9.962, 3.035, 10.795], [1.144, 0.682, 2.114], [0.51, 11.224, 6.76], [0.512, 2.894, 6.517], [2.639, 8.222, 7.58], [1.437, 6.972, 9.579], [0.92, 6.088, 1.849], [8.713, 9.1, 3.178], [6.461, 7.694, 1.517], [3.529, 9.576, 5.741], [3.917, 6.196, 2.278], [7.1, 3.347, 10.279], [3.112, 5.257, 11.001], [2.952, 1.335, 7.822], [0.434, 9.09, 10.441], [7.577, 9.972, 6.191], [8.858, 3.937, 3.3], [4.255, 2.757, 9.967], [10.814, 7.329, 4.398], [6.103, 6.138, 10.277], [9.013, 6.146, 2.495], [7.478, 0.375, 4.091], [6.503, 10.431, 1.742], [2.982, 0.289, 10.539], [3.635, 7.66, 9.621], [7.722, 7.696, 6.668], [1.519, 10.04, 8.543], [8.469, 11.228, 9.244], [4.053, 3.339, 1.736], [4.715, 0.727, 3.341], [10.006, 0.731, 10.78]]}}, "structure_relaxed_by_dft": {"cubic_cell_side_angstrom": 11.276, "positions_angstrom": {"H": [[8.407, 1.543, 4.445], [2.807, 3.264, 2.507], [3.975, 8.856, 10.5], [6.197, 3.299, 4.86], [3.772, 2.999, 5.03], [0.499, 2.978, 5.034], [1.826, 7.428, 5.609], [3.031, 10.35, 0.088], [4.358, 6.818, 6.211], [10.156, 8.895, 7.78], [9.728, 3.628, 0.786], [2.537, 0.496, 1.936], [9.168, 7.344, 6.479], [3.417, 0.839, 3.935], [0.026, 5.173, 5.0], [1.947, 1.215, 11.093], [11.254, 3.489, 10.234], [6.805, 6.306, 3.231], [11.211, 0.552, 9.849], [8.451, 3.917, 4.789], [10.991, 8.598, 5.194], [0.824, 0.545, 3.604], [2.553, 10.774, 5.84], [9.538, 2.306, 6.658], [5.797, 6.573, 4.379], [7.138, 6.937, 5.512], [2.765, 9.14, 1.661], [3.574, 5.194, 7.901], [10.102, 7.951, 0.704], [7.674, 4.761, 6.451], [0.757, 2.111, 1.781], [0.67, 4.696, 2.491], [5.076, 3.703, 6.974], [10.608, 10.303, 3.26], [9.987, 3.048, 3.142], [7.005, 2.145, 6.944], [0.515, 10.55, 5.562], [5.804, 9.032, 9.122]], "N": [[6.81, 0.574, 9.015], [2.634, 0.001, 8.912], [8.287, 9.515, 9.501], [4.394, 6.239, 10.32], [3.037, 2.8, 8.739], [5.895, 0.622, 4.646], [11.005, 6.002, 5.519], [1.258, 4.335, 7.139], [3.754, 3.674, 0.047], [10.048, 9.966, 2.473], [6.946, 1.997, 0.077], [10.347, 5.455, 8.35], [4.94, 4.806, 2.145], [4.458, 1.143, 10.544], [1.853, 5.216, 9.848], [10.146, 3.064, 7.029], [2.563, 6.002, 1.222], [3.31, 6.162, 3.872], [7.785, 4.706, 7.458], [7.364, 0.52, 2.352], [1.279, 7.062, 7.823], [4.845, 7.675, 2.06], [7.199, 6.259, 2.266], [5.769, 3.076, 9.162], [4.957, 10.48, 2.471], [7.467, 3.493, 2.335], [6.693, 7.605, 11.082], [4.623, 1.022, 7.218], [8.09, 10.087, 4.466], [7.382, 8.989, 2.09], [8.709, 3.442, 9.609], [6.359, 10.432, 0.023], [5.089, 2.025, 2.215], [6.708, 4.781, 11.184], [3.222, 8.911, 4.133], [9.287, 7.484, 3.595], [1.354, 1.431, 6.958], [0.847, 7.212, 3.241]], "Si": [[6.556, 4.747, 1.603], [9.25, 0.24, 6.974], [4.956, 3.753, 5.513], [9.48, 6.436, 9.504], [9.282, 4.093, 8.071], [0.296, 5.804, 7.162], [4.604, 5.964, 5.017], [2.259, 7.463, 4.217], [6.797, 9.123, 10.218], [10.252, 6.466, 0.548], [6.794, 2.016, 1.763], [9.764, 8.671, 9.198], [10.91, 10.501, 1.041], [7.398, 6.16, 8.362], [2.426, 4.387, 8.378], [3.937, 9.119, 2.563], [5.392, 11.063, 6.118], [6.044, 1.764, 7.985], [6.098, 0.677, 10.56], [9.971, 2.959, 10.753], [1.09, 0.707, 2.141], [0.307, 11.204, 6.888], [0.521, 2.906, 6.522], [2.635, 8.269, 7.603], [1.449, 6.962, 9.603], [0.932, 6.048, 1.904], [8.719, 9.107, 3.183], [6.475, 7.699, 1.494], [3.494, 9.624, 5.73], [3.931, 6.193, 2.279], [7.099, 3.346, 10.26], [3.117, 5.266, 11.011], [2.908, 1.309, 7.82], [0.37, 9.067, 10.45], [7.694, 9.986, 6.223], [8.827, 3.936, 3.355], [4.248, 2.749, 9.968], [10.816, 7.347, 4.434], [6.103, 6.152, 10.267], [9.013, 6.144, 2.514], [7.536, 0.413, 4.087], [6.523, 10.43, 1.719], [2.977, 0.289, 10.555], [3.62, 7.699, 9.661], [7.734, 7.686, 6.644], [1.472, 10.039, 8.579], [8.452, 11.234, 9.05], [4.06, 3.329, 1.74], [4.753, 0.719, 3.338], [9.966, 0.649, 10.699]]}}, "run_times": ["melt and quenches on learned NEPs in LAMMPS, and an anneal on PET-MAD-S 1.6, 6 runs (126 to 127 atoms): 3,906 to 7,007 s each on 4 vCPUs (AMD EPYC, Intel Xeon).", "r²SCAN+rVV10 relaxation in VASP, 6 runs (126 to 127 atoms): 265 to 2,026 s each on 16 vCPUs (AMD EPYC, Intel Xeon).", "r²SCAN response to a field in VASP, 4 runs (126 to 127 atoms): 653 to 1,407 s each on 16 vCPUs (AMD EPYC, Intel Xeon).", "r²SCAN+rVV10 force constants in VASP, 4 runs (126 to 127 atoms): 495 to 834 s each on 16 vCPUs (AMD EPYC, Intel Xeon).", "r²SCAN+rVV10 elastic constants in VASP, 6 runs (126 to 127 atoms): 649 to 1,438 s each on 16 vCPUs (AMD EPYC, Intel Xeon).", "HSE06 levels in VASP, 4 runs (126 to 127 atoms): 78 to 173 s each on 16 vCPUs (AMD EPYC).", "r²SCAN optical spectrum in VASP, 4 runs (126 to 127 atoms): 341 to 612 s each on 16 vCPUs (AMD EPYC, Intel Xeon)."]}